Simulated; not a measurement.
{"formula": "CsNaHfSe3", "space_group": "Cmcm", "property": "orbital make-up of the electronic states", "method": {"name": "r²SCAN+rVV10, with Löwdin's projections of the states", "program": "our DFT code", "known_error": "In our tests on 61 crystals, our DFT code and VASP agreed within 0.05 eV on a centre and 1 point on a share nine times in ten, but another choice of orbitals often changes a share by 10 to 60% of itself, and typically moves a centre by 0.1 eV, or by 0.3 for an early metal's d and 0.7 for a metal's p."}, "notes": ["Our DFT code projects the states on free atoms' orbitals, made orthogonal by Löwdin's method, and our own script averages over energy, so counts and shares are approximate.", "A shell's centre is the mean energy of the middle 80% of its filled states, over all its element's atoms, and its marks are the means around their 10% and 90% points. Its count includes its share of the bonds, so a formally empty shell has one too.", "Energies are from the valence-band top, and states are counted down to −17 eV. A shell may have gaps between its marks, so its centre is a mean and needn't be a level. Weight in a distant band can pull a mark far out, and the centre too.", "The shares of the highest filled and the lowest empty state are means over any states that are degenerate with them. Those within 0.3 eV can differ, since a flatter band nearby can outweigh that state.", "The rest of the states lies in shells that aren't named, such as most elements' outer s, or in no orbital, as between the atoms. Most metals' empty p shells aren't projected on, so their neighbours' counts and shares take in part of that weight.", "The empty d shell of Cs isn't projected on, so the other atoms' shares take in part of that weight.", "These states are calculated without spin–orbit coupling, which would split Cs 5p, Hf 5d and Se 4p.", "The remaining notes are on the crystal's structure and ground state.", "The gap in r²SCAN+rVV10 is typically 20 to 30% too narrow, by our tests."], "structure": {"cell": {"a": 7.585, "b": 13.81, "c": 7.281}, "sites": [["Cs", "4c", 0, 0.24, 0.25], ["Na", "4c", 0, 0.9299, 0.25], ["Hf", "4c", 0, 0.5523, 0.25], ["Se", "4c", 0, 0.7288, 0.25], ["Se", "8e", 0.2666, 0, 0]], "relaxed_in": "r²SCAN+rVV10", "starting_structure": "a calculated one from the Alexandria database"}, "values": {"filled_shells": {"Cs 5p": {"electrons_per_atom": 6.0, "centre_eV": -7.87, "lower_mark_eV": -8.0, "upper_mark_eV": -7.8}, "Hf 5d": {"electrons_per_atom": 2.7, "centre_eV": null, "lower_mark_eV": null, "upper_mark_eV": -1.1}, "Se 4p": {"electrons_per_atom": 4.9, "centre_eV": -1.62, "lower_mark_eV": -3.2, "upper_mark_eV": -0.4}}, "shares_within_0.3_eV_of_the_valence_band_top_percent": {"Se 4p": 97, "Hf 5d": 1, "the rest": 2}, "shares_within_0.3_eV_of_the_conduction_band_bottom_percent": {"Hf 5d": 80, "Se 4p": 8, "the rest": 13}, "shares_of_the_highest_filled_state_percent": {"Se 4p": 98, "the rest": 2}, "shares_of_the_lowest_empty_state_percent": {"Hf 5d": 82, "Se 4p": 4, "the rest": 14}}, "ground_state": {"method": "r²SCAN+rVV10", "program": "our DFT code", "energy_above_hull_meV_per_atom": 43, "magnetic_order": "none"}, "notes_on_the_results": {"notes": ["Part of Hf 5d lies far down, among the s bands, which pull its lower mark down to −9.4 eV, and can pull its centre too, which comes out at −2.55 eV, so neither is given as a value.", "The highest energy at which Cs 5p holds most of the states is −7.75 eV, and the next band begins 3.60 eV above that."]}, "run_times": {"this_property": ["Our DFT code, r²SCAN+rVV10 single point with density of states (12 atoms, 4×4×4 k-mesh, 648-point k-mesh for the density of states): 54 s on 16 vCPUs (Intel Xeon)."]}}